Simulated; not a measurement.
{"fragment": "Al(C2H5)3Cl", "formula": "AlC6H15Cl", "face": "θ-CuAl₂(101)", "about": "Part of a network of reactions for the thermal atomic layer deposition of CuAl2 on itself. The slab was cut from the crystal at rev-vdW-DF2's lattice (a = 6.044, c = 4.870 Å), and is 6.3 Å thick, with its lowest 42% of atoms held and Al and Cu outermost. In rev-vdW-DF2 its surface energy is 20% above that of the lowest face that was tried, (001), at chemical potentials midway between those of the film's equilibria with its two neighbouring solids. In rev-vdW-DF2's tests of this slab with Cl, CO and an adatom, a finer k-mesh than the energies' moved an energy of adsorption by up to 0.03 eV (2.5%), a wider cell (where the site was the same) by 0.01 eV (1.1%), and more held layers by 0.11 eV (10.4%), where the percentages are of those energies' mean size. By rev-vdW-DF2's static energies this ending would take up more Al even at the film's Al-poor limit, so a lone fragment here binds to a face that would probably be partly covered. The film is taken to be this form of the crystal, though it may grow in another, or be amorphous.", "method": "Plane-wave PAW DFT. rev-vdW-DF2 made the structures and vibrations, from starts that learned potentials proposed, and r²SCAN+rVV10, optB88-vdW and RPBE are single points on those structures. optB88-vdW is close kin to rev-vdW-DF2, so their agreement shows little, and RPBE has no dispersion, so it binds large fragments too weakly. A star marks what is adsorbed. Each fragment is alone in its cell on a clean face, where a film that grows is crowded and rough. Energies are electronic, with no zero-point energy unless they say so. The slab is Al48Cu24, with its lowest 30 atoms held, in a cell of 1.41 nm² by 27.5 Å, with a dipole correction. Its k-mesh is 2×2 shifted for structures and 3×3 shifted for energies, which are extrapolated from a Gaussian smearing of 0.2 eV. Each energy had a search for lower electronic states. rev-vdW-DF2's also tested for a magnet, and the other methods have spin only where it found one. Free molecules and solids were relaxed in rev-vdW-DF2 too, in cells and meshes of their own, and each method has one cutoff for them and the slab. Atoms count as bonded within 1.22 times the sum of their covalent radii plus 0.1 Å, and hollows of different stacking aren't told apart. Wavenumbers are with the slab held still, so by the reduced mass the stretch of a bond to one of its atoms is too low, by up to about half where that atom is much the lighter.", "search": "The learned potential PET-MAD relaxed 112 starts, which were made by docking it at random sites. It then tried 96 changes to the lowest. Another learned potential relaxed 144 more starts. DFT relaxed 6 of the proposed structures.", "known_errors": ["Against 9 binding energies of H, O and small molecules on Ru, Rh and Ir, derived from measurements, the mean absolute error was 0.33 eV (29% of the mean size) in rev-vdW-DF2, 0.49 (43%) in r²SCAN+rVV10, 0.33 (29%) in optB88-vdW and 0.29 (25%) in RPBE. In rev-vdW-DF2, all of them were too strong. RPBE's error is mostly that of NH₃ and two alkanes, which it binds too weakly or not at all. In rev-vdW-DF2, 7 differences between them of over 0.2 eV (0.61 on average) were 25% off, and 100% had the right sign. So rev-vdW-DF2 missed our pass mark (0.2 eV and 25%, with differences under 50% off and 85% right in sign). Trends between faces are barely tested. No measured case had a halogen, a precursor or a large ligand, or was on Mo or a compound.", "In all 26 whole reactions that were checked against tabulated enthalpies (of metal halides, carbonyls and RuO₄), all four methods put the way from the gaseous precursor to the film too far uphill, by a mean 1.6 to 1.9 eV a molecule (47% to 57% of the mean size). Their spread doesn't show this error, and how it's shared among the steps is unknown.", "A random 75 early fragments were searched again, about three times as hard and from another seed. In rev-vdW-DF2 that found a state over 0.1 eV lower (3% of a mean formation energy) in 6 of them, by at most 0.8 eV. The larger ones among them had had about 50 to 65 starts on PET-MAD, where later ones have 112."], "first_starts_that_became_something_else_on_PET-MAD": {"Al(C2H5)2Cl* + C2H5*": 34, "Al(C2H5)3* + Cl*": 8, "Al(C2H5)2* + C2H5* + Cl*": 7, "Al(C2H5)Cl* + 2 C2H5*": 1}, "formation_energy_eV": {"reaction": "Al(solid) + 6 CH4(g) + HCl(g) → Al(C2H5)3Cl* + 5 H2(g)", "rev-vdW-DF2": 2.03, "r²SCAN+rVV10": 2.32, "optB88-vdW": 1.61, "RPBE": 3.96, "range": "2.35 eV, 95% of their mean size (0.71 eV without RPBE)", "signs": "agree"}, "in_rev-vdW-DF2": {"bonded": "Cl to 1 Al", "bonds_to_the_slab_Å": {"Cl23–Al(s)": [2.27]}, "own_bonds_Å": {"Al1–C2": 1.98, "C2–C5": 1.54, "Al1–C9": 2.02, "C9–C12": 1.53, "Al1–C16": 1.99, "C16–C19": 1.53, "Al1–Cl23": 2.53}, "bader_charge_e": -0.88, "bader_charges_e": {"Al1": 2.25, "C2": -0.65, "C5": 0.04, "C9": -0.62, "C12": 0.02, "C16": -0.65, "C19": 0.03, "Cl23": -0.84}, "work_function_eV": {"clean": 4.6, "with_it": 4.74}, "largest_move_of_a_slab_atom_Å": 0.14, "poses_and_their_eV_above_it_on_the_structures_mesh": [["Cl to 1 Al", 0.0], ["C to 1 Al", 0.04], ["Cl to 1 Al and 1 Cu", 0.05], ["C to 1 Al; Cl to 1 Al", 0.07], ["Cl to 1 Al", 0.07]], "structure_Å": "Al1 0.00 0.00 3.42; C2 0.94 0.02 5.17; H3 0.24 -0.41 5.90; H4 1.04 1.08 5.47; C5 2.30 -0.68 5.28; H6 3.03 -0.25 4.58; H7 2.73 -0.59 6.29; H8 2.23 -1.75 5.05; C9 -0.28 -1.75 2.46; H10 -0.09 -1.47 1.40; H11 -1.37 -1.96 2.56; C12 0.57 -2.95 2.87; H13 1.64 -2.74 2.76; H14 0.35 -3.87 2.29; H15 0.40 -3.21 3.93; C16 -1.44 1.32 3.06; H17 -1.78 1.22 2.01; H18 -2.32 1.00 3.66; C19 -1.12 2.79 3.37; H20 -1.98 3.46 3.18; H21 -0.83 2.93 4.42; H22 -0.29 3.16 2.75; Cl23 1.93 0.85 2.03; Al(s) 1.24 1.40 -0.07"}, "run_times": ["a search for a fragment's poses with the learned potential PET-MAD (95 atoms): 753 s on 16 vCPUs (AMD EPYC).", "relaxations with a learned potential, and not DFT (95 atoms): 30 s on one shared H100.", "rev-vdW-DF2 relaxation of a slab, 7 runs (72 to 95 atoms): 53 to 741 s each on 16 vCPUs (AMD EPYC, Intel Xeon).", "rev-vdW-DF2 single point on a slab, with a search for lower electronic states, 4 runs (72 to 95 atoms): 17 to 798 s each on 16 vCPUs (AMD EPYC, Intel Xeon).", "r²SCAN+rVV10 single point on a slab, with a search for lower electronic states, 2 runs (72 to 95 atoms): 226 to 266 s each on 16 vCPUs (Intel Xeon).", "optB88-vdW single point on a slab, with a search for lower electronic states, 2 runs (72 to 95 atoms): 40 to 59 s each on 16 vCPUs (AMD EPYC).", "RPBE single point on a slab, with a search for lower electronic states, 2 runs (72 to 95 atoms): 37 to 62 s each on 16 vCPUs (AMD EPYC, Intel Xeon).", "rev-vdW-DF2 force constants of an adsorbate by finite differences in the DFT code, 4 runs (95 atoms): 377 to 1,795 s each on 16 vCPUs (AMD EPYC, Intel Xeon)."]}